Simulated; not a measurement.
{"formula": "Rb2LiFeMo3O12", "space_group": "Pnma", "property": "band gap", "method": {"name": "HSE06, without phonons or spin–orbit coupling", "program": "dft", "known_error": "In our tests on 44 magnetic insulators of 3d metals, HSE06 missed the measured gap, mostly an edge of absorption, by 0.7 eV on average, and was usually too wide."}, "notes": ["Whether the gap is direct is judged in the zone of the magnetic cell, which is twice as large as the crystal's primitive cell and folds its bands.", "Excitations within a partly filled d shell can absorb light far below this gap.", "The remaining notes are on the crystal's structure and ground state.", "r²SCAN+U can choose the wrong magnetic order, or give one to a crystal that really has none."], "structure": {"cell": {"a": 24.42, "b": 5.853, "c": 8.508}, "sites": [["Rb", "4c", 0.082, 0.25, 0.0541], ["Rb", "4c", 0.2894, 0.25, 0.8674], ["Li", "4c", 0.2079, 0.25, 0.1783], ["Fe", "4c", 0.4415, 0.25, 0.1971], ["Mo", "4c", 0.1397, 0.25, 0.5516], ["Mo", "4c", 0.3216, 0.25, 0.4339], ["Mo", "4c", 0.4794, 0.25, 0.7978], ["O", "4c", 0.1577, 0.25, 0.3509], ["O", "4c", 0.1989, 0.25, 0.6611], ["O", "4c", 0.2789, 0.25, 0.2692], ["O", "4c", 0.3935, 0.25, 0.3818], ["O", "4c", 0.4107, 0.25, 0.7528], ["O", "4c", 0.4897, 0.25, 0.0032], ["O", "8d", 0.0094, 0.501, 0.7897], ["O", "8d", 0.1022, 0.5035, 0.5976], ["O", "8d", 0.1917, 0.505, 0.0471]], "relaxed_in": "r²SCAN+U (U = 2.5 eV on Fe and 2.7 eV on Mo)", "starting_structure": "a calculated one from the Materials Project"}, "values": {"band_gap_eV": 4.0, "gap_type": "direct", "least_direct_gap_eV": 4.0, "sizes_of_the_largest_moments_within_atomic_spheres_μB": {"Fe": 4.05}}, "ground_state": {"method": "r²SCAN+U", "program": "dft", "energy_above_hull_meV_per_atom": 1, "band_gap_eV": 2.98, "magnetic_order": "antiferromagnetic"}, "run_times": {"this_property": ["HSE06 single point with band energies (152 atoms, 4 k-points, bands at 1 k-point, spin-polarised): 5.7 min on 32 vCPUs (Intel Xeon)."]}}